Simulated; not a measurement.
{"formula": "BaLaFe2O6", "space_group": "P4/mmm", "property": "plasma frequency and Fermi velocity", "method": {"name": "r²SCAN+U (U = 2.5 eV on Fe)", "program": "The DFT code and BoltzTraP2 26.3.1", "known_error": "In our tests on 28 metals, its plasma frequencies missed the measured ones by 13% in the median and were mostly too high, most of all in the magnets Fe and FeSn, at 1.7 and 2.6 times the measured."}, "notes": ["BoltzTraP2 interpolated the bands from 225 irreducible k-points. The sums over the Fermi surface are at 300 K, without spin–orbit coupling. The plasma frequency is Drude's, unscreened. All electrons are taken to have one mean free path λ, which isn't calculated. Correlations that make electrons heavier are left out.", "These figures depend on the U, and this method can leave a real Mott insulator metallic.", "These are the figures of the magnetic order that is given, and can change much with that order.", "The remaining notes are on the crystal's structure and ground state.", "r²SCAN+U can choose the wrong magnetic order, or give one to a crystal that really has none."], "caution": "The crystal's structure or ground state is in some doubt; see the notes after the results.", "values": {"plasma_frequency_eV": 2.42, "rms_fermi_velocity_1e5_m_per_s": 5.23, "resistivity_times_mean_free_path_1e-16_ohm_m2": 44.3, "lowest_plasma_frequency_eV": 0.42, "highest_plasma_frequency_eV": 2.95, "resistivity_times_mean_free_path_along_best_axis_1e-16_ohm_m2": 29.9, "resistivity_times_mean_free_path_along_worst_axis_1e-16_ohm_m2": null}, "structure": {"cell": {"a": 3.944, "c": 7.843}, "sites": [["Ba", "1a", 0, 0, 0], ["La", "1b", 0, 0, 0.5], ["Fe", "2h", 0.5, 0.5, 0.2504], ["O", "1c", 0.5, 0.5, 0], ["O", "1d", 0.5, 0.5, 0.5], ["O", "4i", 0, 0.5, 0.2696]], "relaxed_in": "r²SCAN+U (U = 2.5 eV on Fe)", "starting_structure": "a guess, made by putting other elements into another crystal's structure, and relaxing or resizing it with learned potentials"}, "ground_state": {"method": "r²SCAN+U", "program": "dft", "energy_above_hull_meV_per_atom": 5, "magnetic_order": "antiferromagnetic"}, "notes_on_the_results": {"notes": ["The plasma frequency is 2.95 eV in the ab plane and 0.42 along c, with a root mean square of 2.42. On their own k-mesh, these sums have 0.10 states per eV and atom at the Fermi level.", "The resistivity times λ is 29.9 × 10⁻¹⁶ Ω m² in the ab plane and 1200 along c, with a harmonic mean of 44.3. A product of over 999 isn't given as a value, since it is only rough, and the k-mesh's noise can make it far too low.", "The remaining notes are on the crystal's structure and ground state.", "The Fe ions lie on a symmetry axis and, by a rough count from the net moment, may have their d level partly filled, and no run started from a Jahn–Teller distortion that alternates from ion to ion. So r²SCAN+U could have missed a gap that needs such a distortion, or an order of the orbitals or charges.", "The crystal comes out as a metal with its U, which suits insulators: a U favours moments, and an order of charges or orbitals that would open a gap can be missed."]}, "run_times": {"this_property": ["r²SCAN+U single point with band energies, 5 runs (20 atoms, 392 k-points, spin-polarised): from 23 s (bands at 44 k-points) to 65 s (bands at 320 k-points) on 16 vCPUs (AMD EPYC), summing to 3.9 min.", "BoltzTraP2, band interpolation and Boltzmann transport, 3 runs (20 atoms, 6 bands): from 4 s (44 irreducible k-points) to 5 s (225 irreducible k-points) on 4 vCPUs (AMD EPYC), summing to 14 s.", "Together these used 64 vCPU-minutes."]}}